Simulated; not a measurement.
{"formula": "Y3AlO6", "space_group": "Cmc2_1", "property": "point defect", "of": {"defect": "Cl on O's site", "site": ["O", "4a", 0, 0.4548, 0.7065]}, "method": {"name": "HSE06 supercell at one k-point, with the atoms held where r²SCAN left them after a search in PBEsol, and corrected for its size", "program": "VASP 6.6.1, with our DFT code for the band gap and the permittivities, and pydefect 0.10.1 for the correction", "known_error": "Twenty donors' levels were 0.13 eV from measured ones on average, but the eight deeper than 0.1 eV were 0.3 off and the worst 1.2."}, "notes": ["Only the nearest neighbours are listed, so longer bonds may be left out.", "The remaining notes are on the crystal's structure and ground state.", "The gap in r²SCAN is typically 20 to 30% too narrow, by our tests."], "caution": "Some of these results are doubtful; see the notes after them.", "structure": {"cell": {"a": 8.818, "b": 11.051, "c": 5.355}, "sites": [["Y", "4a", 0, 0.1032, 0], ["Y", "8b", 0.1927, 0.3941, 0.0447], ["Al", "4a", 0, 0.3056, 0.5813], ["O", "4a", 0, 0.2864, 0.2539], ["O", "4a", 0, 0.4548, 0.7065], ["O", "8b", 0.153, 0.238, 0.7453], ["O", "8b", 0.1605, 0.0157, 0.2738]], "relaxed_in": "r²SCAN", "starting_structure": "a calculated one from the Materials Project"}, "values": {"host_band_gap_eV": 6.08, "stable_charges": [1, -1], "further_charges_may_be_stable": true, "transition_levels": [{"charges": "+1/-1", "above_valence_band_eV": 5.16, "below_conduction_band_eV": 0.92}]}, "ground_state": {"method": "r²SCAN", "program": "our DFT code", "energy_above_hull_meV_per_atom": 15, "magnetic_order": "none"}, "notes_on_the_results": {"notes": ["Charges from +1 to −1 were calculated, in a supercell of 80 atoms whose images lie 10.3 Å apart. There, at one mean-value k-point, away from Γ, VASP relaxed twelve defect structures with PBEsol, and then, with r²SCAN, the best at each charge that the defect held. A relaxation stops, often at its first step in the second functional, once it is predicted to gain under 4 meV more in the first or 8 meV in the second, and that gain is counted. One that runs out of steps may have up to 50 meV left. The size correction (after Kumagai and Oba) uses a static permittivity of 12.8 to 13.7 by axis. Of three sites it is on the one that is lowest at a charge of +1, by 0.22 and 0.55 eV in PBEsol. Its other charges were started only there, and on another site its levels may differ. Of the four sites that O has, only three were calculated.", "VASP then ran HSE06 on four of the defect's structures and on the perfect cell, with the atoms held. Those are the states that were stable in r²SCAN or might become so, and the hybrid hasn't tested any other charge. The valence-band top is the perfect cell's highest level, moved by r²SCAN's step from its k-point to the true top, and the gap of 6.1 eV is HSE06's by our DFT code.", "As the Fermi level rises through the gap, the defect's charge goes from +1 to −1. (+1/−1) lies 5.16 eV above the valence-band top and 0.92 eV below the conduction-band bottom. It takes more than one electron at once, but there the charge 0 lies 0.00 eV higher, so near that a negative U isn't shown.", "Counting from the valence-band top, the study from r²SCAN's energies, in the same gap, has (+1/0) at 5.12 eV; (0/−1) at 5.23 eV.", "At a charge of +1, it has 1 Al at 2.20 Å and 4 Y at 2.72 to 2.80 Å, where O had 1 Al at 1.78 Å and 4 Y at 2.54 to 2.57 Å. At a charge of −1, it has 1 Al at 2.50 Å, 4 Y at 2.71 to 2.81 Å and 6 O at 2.79 to 3.01 Å, where O had 1 Al at 1.78 Å, 4 Y at 2.54 to 2.57 Å and 6 O at 2.76 to 3.06 Å, and one Al atom has moved 0.8 Å away from the defect's site.", "HSE06 often makes so wide a gap too narrow, by a few tenths of an eV or, in the widest, by over 2 eV, so levels may lie further from one edge or both than is given, and one just inside the true gap may be missed.", "The remaining notes are on the crystal's structure and ground state.", "Learned potentials relaxed some other structures of this formula and put them higher, and DFT didn't calculate them, so one may still be lower."]}, "run_times": {"this_property": ["Our DFT code, r²SCAN single point (20 atoms, 48 k-points): 19 s on 4 vCPUs (Intel Xeon Platinum 8488C).", "Our DFT code, HSE06 single point with band energies (20 atoms, 36 k-points, bands at 5 k-points): 1.9 min on 16 vCPUs (AMD EPYC).", "Our DFT code, r²SCAN single point with band energies (20 atoms, 90 k-points, bands at 4 k-points): 14 s on 4 vCPUs (AMD EPYC 9R45).", "Our DFT code, r²SCAN DFPT Γ-point phonons, permittivity and Born charges with their ground state (20 atoms, 48 k-points, further k-points of its own for the field's response): 39 s on 16 vCPUs (AMD EPYC).", "pydefect, finite-size charge corrections, 19 runs: 2 to 3 s each on 4 vCPUs, summing to 43 s.", "Its runs, timed or not, include those on the perfect crystal, and the semilocal search for the defect's structures."]}}